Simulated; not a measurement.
{"formula": "CsK2Sc(PO4)2", "space_group": "P-3m1", "property": "Seebeck coefficient against doping and temperature", "of": {"carriers": "electrons"}, "method": {"name": "Boltzmann equation at a constant relaxation time, on HSE06's bands with spin–orbit coupling, as our own script fitted them to its levels and r²SCAN's", "program": "The DFT code and BoltzTraP2 26.3.1", "known_error": "In our only tests with gaps over 1 eV in r²SCAN, on three oxides and TiCoSb, whose gaps reach 2.2 eV, it fell short of all 14 measured coefficients, typically by a third."}, "notes": ["BoltzTraP2 interpolated the bands from 51 k-points that symmetry leaves distinct, and misses further points near the edges by about 3 meV.", "Each mass is that of one parabolic band with as many electrons and the same conductivity or Seebeck coefficient.", "The values without an axis are for grains of all orientations side by side.", "While one sign of carrier conducts, the coefficient depends on how the relaxation time changes with energy, and not on its length. The second set of values has scattering in proportion to the density of states, which in doped crystals missed measurements by more, nearly always falling short, and sometimes had the wrong sign.", "Doping only moves the Fermi level in the static crystal's bands, which is crude at 10²¹ per cm³. Phonon drag and polarons are left out, and whether the crystal can be so doped or so heated isn't calculated.", "The remaining notes are on the crystal's structure and ground state.", "The gap in r²SCAN is typically 20 to 30% too narrow, by our tests."], "caution": "Some of these results are doubtful; see the notes after them.", "values": {"net_doping_per_cm3": [1e+18, 1e+19, 1e+20, 1e+21], "seebeck_coefficient_microvolt_per_K": {"300 K": [-528, -332, -153, -46], "600 K": [-636, -438, -248, -115], "900 K": [-718, -521, -327, -168]}, "seebeck_coefficient_with_scattering_by_density_of_states_microvolt_per_K": {"300 K": [-465, -270, -98, 1], "600 K": [-560, -362, -172, -22], "900 K": [-625, -427, -233, -63]}, "seebeck_coefficient_by_axis_microvolt_per_K": {"a": {"300 K": [-532, -336, -158, -49], "600 K": [-643, -445, -256, -120], "900 K": [-726, -529, -335, -174]}, "c": {"300 K": [-509, -312, -126, 5], "600 K": [-583, -384, -189, -24], "900 K": [-638, -439, -243, -64]}}, "conductivity_over_relaxation_time_1e18_per_ohm_m_s": {"300 K": [0.021, 0.21, 1.9, 12], "600 K": [0.016, 0.16, 1.5, 11], "900 K": [0.012, 0.12, 1.2, 9.2]}, "conductivity_over_relaxation_time_by_axis_1e18_per_ohm_m_s": {"a": {"300 K": [0.026, 0.26, 2.5, 17], "600 K": [0.021, 0.21, 2.0, 15], "900 K": [0.016, 0.16, 1.6, 13]}, "c": {"300 K": [0.01, 0.099, 0.85, 2.0], "600 K": [0.006, 0.059, 0.52, 1.9], "900 K": [0.0032, 0.032, 0.29, 1.5]}}, "fermi_level_above_the_conduction_band_bottom_eV": {"300 K": [-0.09, -0.03, 0.04, 0.21], "600 K": [-0.25, -0.13, -0.01, 0.17], "900 K": [-0.45, -0.27, -0.09, 0.12]}, "conductivity_mass_in_electron_masses": {"300 K": [1.4, 1.4, 1.5, 2.3], "600 K": [1.7, 1.7, 1.8, 2.6], "900 K": [2.3, 2.3, 2.4, 3.1]}, "seebeck_mass_in_electron_masses": {"300 K": [1.3, 1.3, 1.4, 1.5], "600 K": [1.5, 1.5, 1.6, 2.1], "900 K": [1.9, 1.9, 2.0, 2.4]}, "highest_power_factor_over_relaxation_time_1e10_W_per_m_K2_s": {"300 K": 4.6, "600 K": 14, "900 K": 26}, "doping_at_that_power_factor_per_cm3": {"300 K": 1e+20, "600 K": 1e+21, "900 K": 1e+21}, "seebeck_coefficient_at_that_power_factor_microvolt_per_K": {"300 K": -141, "600 K": -115, "900 K": -168}, "gap_of_these_bands_eV": 6.14}, "structure": {"cell": {"a": 5.507, "c": 7.863}, "sites": [["Cs", "1a", 0, 0, 0], ["K", "2d", "1/3", "2/3", 0.2563], ["Sc", "1b", 0, 0, 0.5], ["P", "2d", "1/3", "2/3", 0.7201], ["O", "2d", "1/3", "2/3", 0.9125], ["O", "6i", 0.1807, 0.8193, 0.6519]], "relaxed_in": "r²SCAN", "starting_structure": "a measured one from the Crystallography Open Database"}, "ground_state": {"method": "r²SCAN", "program": "dft", "energy_above_hull_meV_per_atom": 0, "magnetic_order": "none"}, "notes_on_the_results": {"notes": ["The bands are r²SCAN's, corrected by a fit to HSE06's own levels at 47 k-points. Near the edges the fit misses a point that is left out of it by about 3 meV, on average.", "The bands have a gap of 6.14 eV, against a gap of 4.77 eV in r²SCAN with spin–orbit coupling.", "Within 0.3 eV of their bottom, the conduction bands have minima at Γ (one valley).", "The highest power factor is sought among the dopings of 10¹⁷ to 10²¹ per cm³ that give the coefficient the carriers' own sign, and leave the Fermi level within 0.5 eV of the gap. At 600 and 900 K it is still rising at one of those limits."]}, "run_times": {"this_property": ["r²SCAN+SOC single point with band energies, 3 runs (14 atoms, 48 k-points): from 8 s (bands at 6 k-points) to 19 s (bands at 56 k-points) on 16 vCPUs (AMD EPYC), summing to 42 s.", "Gaussian-process model of a hybrid's correction to the bands, 3 runs: 1 to 2 s each on 4 vCPUs (AMD EPYC), summing to 4 s.", "HSE06+SOC single point with band energies, 2 runs (14 atoms, 18 k-points, light settings): 2.0 min (bands at 18 k-points) and 2.0 min (bands at 23 k-points) on 16 vCPUs (AMD EPYC).", "BoltzTraP2, band interpolation and Boltzmann transport (14 atoms, 9 bands, 51 irreducible k-points): 5 s on 4 vCPUs (AMD EPYC).", "BoltzTraP2, band interpolation and search for valleys (14 atoms, 9 bands, 51 irreducible k-points): 3 s on 4 vCPUs (AMD EPYC).", "Together these used 75 vCPU-minutes."]}}